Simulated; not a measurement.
{"series": "A free film of antipolar orthorhombic (Pbca) HfO2 with (001) faces, 6 layers of cations thick, bare", "what_changes": "the strain", "about": "These values are gathered from the members' own records, and the series may have further members that aren't given here. A pair of members is compared in the methods that have both. The methods disagree on it if two put it in opposite orders, each by more than any stated margin, and it's otherwise too close to tell if one is within that margin. Signs are counted likewise. A percentage is null where the mean size is within the margin. Agreement between methods doesn't show that they're right.", "quantities": [{"quantity": "the mean surface energy of its two faces, in J/m²", "methods_and_checks": ["Single points, in VASP unless another code is named, on r²SCAN+rVV10 structures that the learned potential PET-MAD searched, at 0 K with static nuclei. One-shot HSE06 is HSE06's energy and levels on r²SCAN+rVV10's orbitals, without self-consistency. r²SCAN+rVV10's bare surface energies, as means over Wulff shapes, against 17 measured on oxides, nearly all by calorimetry on powders: 28% off on average (our mark is 25%), and 7 are too large in size; the changes between them are 79% off (mark 50%), and 37 of 49 go the right way. This missed our marks. The measurements disagree too: monoclinic ZrO2 has 3.45 J/m² by its heat of solution (Radha et al., 2009), and 1.93 by that of adsorbing water (Drazin and Castro, 2015). r²SCAN+rVV10's shifts of the outer atoms, against 18 from diffraction on TiO2, Al2O3, MgO and ZnO: 64% off on average (our mark is 40%), and 12 are too large in size; 16 of 18 have the right sign. This missed our marks. A search with twice the effort, from another seed, found a lower form, by over 0.02 J/m², in 0 of 40 bare films that keep their phase. The largest gain was 0.00 J/m², or 0% of their mean surface energy. The records give the forms so found, but a film with no such start may have missed as much."], "members": [{"member": "at -3% biaxial strain", "note": "A film that we count as having left this phase is 0.12 J/m² lower in r²SCAN+rVV10. Any faces with which it leaves its phase are passed over, so its faces needn't be those that it has at other thicknesses.", "r²SCAN+rVV10": 2.248, "r²SCAN": 1.972, "PBEsol": 1.853, "LDA": 2.13, "one-shot HSE06": 1.833}, {"member": "at -1.5% biaxial strain", "note": "A film that we count as having left this phase is 0.16 J/m² lower in r²SCAN+rVV10. Any faces with which it leaves its phase are passed over, so its faces needn't be those that it has at other thicknesses. It was cut through a plane of cations, which left at least one face grooved or stepped, with its outer plane only partly filled. Its layers here are equal groups of cations in order of their heights as cut, and one may span two planes.", "r²SCAN+rVV10": 2.264, "r²SCAN": 1.969, "PBEsol": 1.812, "LDA": 2.072, "one-shot HSE06": 1.801}, {"member": "at its crystal's own lattice", "note": "A film that we count as having left this phase is 0.16 J/m² lower in r²SCAN+rVV10. Any faces with which it leaves its phase are passed over, so its faces needn't be those that it has at other thicknesses. It was cut through a plane of cations, which left at least one face grooved or stepped, with its outer plane only partly filled. Its layers here are equal groups of cations in order of their heights as cut, and one may span two planes.", "r²SCAN+rVV10": 2.21, "r²SCAN": 1.925, "PBEsol": 1.77, "LDA": 2.014, "one-shot HSE06": 1.754}, {"member": "at +1.5% biaxial strain", "note": "A film that we count as having left this phase is 0.17 J/m² lower in r²SCAN+rVV10. Any faces with which it leaves its phase are passed over, so its faces needn't be those that it has at other thicknesses. It was cut through a plane of cations, which left at least one face grooved or stepped, with its outer plane only partly filled. Its layers here are equal groups of cations in order of their heights as cut, and one may span two planes. At this strain one or both faces take another form than the unstrained film's, with nearly the same energy. That, and not the strain itself, is the main cause of the change in its levels.", "r²SCAN+rVV10": 2.135, "r²SCAN": 1.864, "PBEsol": 1.719, "LDA": 1.945, "one-shot HSE06": 1.698}, {"member": "at +3% biaxial strain", "note": "A film that we count as having left this phase is 0.19 J/m² lower in r²SCAN+rVV10. Any faces with which it leaves its phase are passed over, so its faces needn't be those that it has at other thicknesses. It was cut through a plane of cations, which left at least one face grooved or stepped, with its outer plane only partly filled. Its layers here are equal groups of cations in order of their heights as cut, and one may span two planes. At this strain one or both faces take another form than the unstrained film's, with nearly the same energy. That, and not the strain itself, is the main cause of the change in its levels.", "r²SCAN+rVV10": 2.031, "r²SCAN": 1.775, "PBEsol": 1.638, "LDA": 1.844, "one-shot HSE06": 1.61}, {"member": "with its lattice free", "note": "It was cut through a plane of cations, which left at least one face grooved or stepped, with its outer plane only partly filled. Its layers here are equal groups of cations in order of their heights as cut, and one may span two planes. It isn't the lowest form, as even at the crystal's own lattice a film that we count as having left this phase lies 0.15 J/m² lower in r²SCAN+rVV10.", "r²SCAN+rVV10": 2.2, "r²SCAN": 1.918, "PBEsol": 1.762, "LDA": 2.005, "one-shot HSE06": 1.749}], "agreement": {"margin": 0.02, "all methods": {"on_each_member's_sign": {"agree": 6, "disagree": 0}, "on_each_pair's_order": {"agree": 13, "disagree": 0, "too_close_to_tell": 2}}, "r²SCAN against r²SCAN+rVV10": {"on_each_member's_sign": {"agree": 6, "disagree": 0}, "on_each_pair's_order": {"agree": 13, "disagree": 0, "too_close_to_tell": 2}, "mean_difference": -0.278, "mean_absolute_difference_as_percent_of_the_mean_size": 12.7, "mean_absolute_difference_in_changes_between_members_as_percent_of_their_mean_size": 16.1}, "PBEsol against r²SCAN+rVV10": {"on_each_member's_sign": {"agree": 6, "disagree": 0}, "on_each_pair's_order": {"agree": 13, "disagree": 0, "too_close_to_tell": 2}, "mean_difference": -0.422, "mean_absolute_difference_as_percent_of_the_mean_size": 19.4, "mean_absolute_difference_in_changes_between_members_as_percent_of_their_mean_size": 29.9}, "LDA against r²SCAN+rVV10": {"on_each_member's_sign": {"agree": 6, "disagree": 0}, "on_each_pair's_order": {"agree": 13, "disagree": 0, "too_close_to_tell": 2}, "mean_difference": -0.18, "mean_absolute_difference_as_percent_of_the_mean_size": 8.2, "mean_absolute_difference_in_changes_between_members_as_percent_of_their_mean_size": 27.5}, "one-shot HSE06 against r²SCAN+rVV10": {"on_each_member's_sign": {"agree": 6, "disagree": 0}, "on_each_pair's_order": {"agree": 13, "disagree": 0, "too_close_to_tell": 2}, "mean_difference": -0.44, "mean_absolute_difference_as_percent_of_the_mean_size": 20.2, "mean_absolute_difference_in_changes_between_members_as_percent_of_their_mean_size": 23.7}}}, {"quantity": "the film's energy over the compound's usual crystal, in meV per cation", "methods_and_checks": ["Single points, in VASP unless another code is named, on r²SCAN+rVV10 structures that the learned potential PET-MAD searched, at 0 K with static nuclei. One-shot HSE06 is HSE06's energy and levels on r²SCAN+rVV10's orbitals, without self-consistency. r²SCAN+rVV10's bare surface energies, as means over Wulff shapes, against 17 measured on oxides, nearly all by calorimetry on powders: 28% off on average (our mark is 25%), and 7 are too large in size; the changes between them are 79% off (mark 50%), and 37 of 49 go the right way. This missed our marks. The measurements disagree too: monoclinic ZrO2 has 3.45 J/m² by its heat of solution (Radha et al., 2009), and 1.93 by that of adsorbing water (Drazin and Castro, 2015). r²SCAN+rVV10's shifts of the outer atoms, against 18 from diffraction on TiO2, Al2O3, MgO and ZnO: 64% off on average (our mark is 40%), and 12 are too large in size; 16 of 18 have the right sign. This missed our marks. A search with twice the effort, from another seed, found a lower form, by over 0.02 J/m², in 0 of 40 bare films that keep their phase. The largest gain was 0.00 J/m², or 0% of their mean surface energy. The records give the forms so found, but a film with no such start may have missed as much."], "members": [{"member": "at -3% biaxial strain", "note": "A film that we count as having left this phase is 0.12 J/m² lower in r²SCAN+rVV10. Any faces with which it leaves its phase are passed over, so its faces needn't be those that it has at other thicknesses.", "r²SCAN+rVV10": 696.8, "r²SCAN": 660.1, "PBEsol": 610.5, "LDA": 623.9, "one-shot HSE06": 627.1}, {"member": "at -1.5% biaxial strain", "note": "A film that we count as having left this phase is 0.16 J/m² lower in r²SCAN+rVV10. Any faces with which it leaves its phase are passed over, so its faces needn't be those that it has at other thicknesses. It was cut through a plane of cations, which left at least one face grooved or stepped, with its outer plane only partly filled. Its layers here are equal groups of cations in order of their heights as cut, and one may span two planes.", "r²SCAN+rVV10": 643.2, "r²SCAN": 592.7, "PBEsol": 542.1, "LDA": 575.0, "one-shot HSE06": 555.6}, {"member": "at its crystal's own lattice", "note": "A film that we count as having left this phase is 0.16 J/m² lower in r²SCAN+rVV10. Any faces with which it leaves its phase are passed over, so its faces needn't be those that it has at other thicknesses. It was cut through a plane of cations, which left at least one face grooved or stepped, with its outer plane only partly filled. Its layers here are equal groups of cations in order of their heights as cut, and one may span two planes.", "r²SCAN+rVV10": 622.0, "r²SCAN": 565.1, "PBEsol": 521.2, "LDA": 573.9, "one-shot HSE06": 531.5}, {"member": "at +1.5% biaxial strain", "note": "A film that we count as having left this phase is 0.17 J/m² lower in r²SCAN+rVV10. Any faces with which it leaves its phase are passed over, so its faces needn't be those that it has at other thicknesses. It was cut through a plane of cations, which left at least one face grooved or stepped, with its outer plane only partly filled. Its layers here are equal groups of cations in order of their heights as cut, and one may span two planes. At this strain one or both faces take another form than the unstrained film's, with nearly the same energy. That, and not the strain itself, is the main cause of the change in its levels.", "r²SCAN+rVV10": 642.8, "r²SCAN": 581.0, "PBEsol": 542.9, "LDA": 615.1, "one-shot HSE06": 552.6}, {"member": "at +3% biaxial strain", "note": "A film that we count as having left this phase is 0.19 J/m² lower in r²SCAN+rVV10. Any faces with which it leaves its phase are passed over, so its faces needn't be those that it has at other thicknesses. It was cut through a plane of cations, which left at least one face grooved or stepped, with its outer plane only partly filled. Its layers here are equal groups of cations in order of their heights as cut, and one may span two planes. At this strain one or both faces take another form than the unstrained film's, with nearly the same energy. That, and not the strain itself, is the main cause of the change in its levels.", "r²SCAN+rVV10": 699.4, "r²SCAN": 633.3, "PBEsol": 598.2, "LDA": 689.0, "one-shot HSE06": 608.6}, {"member": "with its lattice free", "note": "It was cut through a plane of cations, which left at least one face grooved or stepped, with its outer plane only partly filled. Its layers here are equal groups of cations in order of their heights as cut, and one may span two planes. It isn't the lowest form, as even at the crystal's own lattice a film that we count as having left this phase lies 0.15 J/m² lower in r²SCAN+rVV10.", "r²SCAN+rVV10": 619.4, "r²SCAN": 563.2, "PBEsol": 519.1, "LDA": 571.4, "one-shot HSE06": 530.3}], "agreement": {"margin": 3.0, "all methods": {"on_each_member's_sign": {"agree": 6, "disagree": 0}, "on_each_pair's_order": {"agree": 11, "disagree": 2, "too_close_to_tell": 2}}, "r²SCAN against r²SCAN+rVV10": {"on_each_member's_sign": {"agree": 6, "disagree": 0}, "on_each_pair's_order": {"agree": 12, "disagree": 0, "too_close_to_tell": 3}, "mean_difference": -54.7, "mean_absolute_difference_as_percent_of_the_mean_size": 8.4, "mean_absolute_difference_in_changes_between_members_as_percent_of_their_mean_size": 29.1}, "PBEsol against r²SCAN+rVV10": {"on_each_member's_sign": {"agree": 6, "disagree": 0}, "on_each_pair's_order": {"agree": 12, "disagree": 0, "too_close_to_tell": 3}, "mean_difference": -98.3, "mean_absolute_difference_as_percent_of_the_mean_size": 15.0, "mean_absolute_difference_in_changes_between_members_as_percent_of_their_mean_size": 12.6}, "LDA against r²SCAN+rVV10": {"on_each_member's_sign": {"agree": 6, "disagree": 0}, "on_each_pair's_order": {"agree": 11, "disagree": 0, "too_close_to_tell": 4}, "mean_difference": -45.9, "mean_absolute_difference_as_percent_of_the_mean_size": 7.0, "mean_absolute_difference_in_changes_between_members_as_percent_of_their_mean_size": 69.5}, "one-shot HSE06 against r²SCAN+rVV10": {"on_each_member's_sign": {"agree": 6, "disagree": 0}, "on_each_pair's_order": {"agree": 12, "disagree": 0, "too_close_to_tell": 3}, "mean_difference": -86.3, "mean_absolute_difference_as_percent_of_the_mean_size": 13.2, "mean_absolute_difference_in_changes_between_members_as_percent_of_their_mean_size": 18.5}}}, {"quantity": "the film's gap, in eV", "methods_and_checks": ["Single points, in VASP unless another code is named, on r²SCAN+rVV10 structures that the learned potential PET-MAD searched, at 0 K with static nuclei. One-shot HSE06 is HSE06's energy and levels on r²SCAN+rVV10's orbitals, without self-consistency. The crystals' ionisation energies in HSE06, one-shot or self-consistent, against 9 from photoemission on oxides and GaN: 7% off on average (our mark is 10%), and 3 are too large in size; the changes between them are 71% off (mark 50%), and 24 of 27 go the right way. This missed our marks. A search with twice the effort, from another seed, found a lower form, by over 0.02 J/m², in 0 of 40 bare films that keep their phase. The largest gain was 0.00 J/m², or 0% of their mean surface energy. The records give the forms so found, but a film with no such start may have missed as much. One-shot gaps are wider than self-consistent ones by 10% in TiO2, 32% in CeO2, and within 5% of them in our other compounds that had both."], "members": [{"member": "at -3% biaxial strain", "note": "A film that we count as having left this phase is 0.12 J/m² lower in r²SCAN+rVV10. Any faces with which it leaves its phase are passed over, so its faces needn't be those that it has at other thicknesses.", "r²SCAN+rVV10": 3.81, "one-shot HSE06": 4.91}, {"member": "at -1.5% biaxial strain", "note": "A film that we count as having left this phase is 0.16 J/m² lower in r²SCAN+rVV10. Any faces with which it leaves its phase are passed over, so its faces needn't be those that it has at other thicknesses. It was cut through a plane of cations, which left at least one face grooved or stepped, with its outer plane only partly filled. Its layers here are equal groups of cations in order of their heights as cut, and one may span two planes.", "r²SCAN+rVV10": 4.09, "one-shot HSE06": 5.28}, {"member": "at its crystal's own lattice", "note": "A film that we count as having left this phase is 0.16 J/m² lower in r²SCAN+rVV10. Any faces with which it leaves its phase are passed over, so its faces needn't be those that it has at other thicknesses. It was cut through a plane of cations, which left at least one face grooved or stepped, with its outer plane only partly filled. Its layers here are equal groups of cations in order of their heights as cut, and one may span two planes.", "r²SCAN+rVV10": 4.03, "one-shot HSE06": 5.22}, {"member": "at +1.5% biaxial strain", "note": "A film that we count as having left this phase is 0.17 J/m² lower in r²SCAN+rVV10. Any faces with which it leaves its phase are passed over, so its faces needn't be those that it has at other thicknesses. It was cut through a plane of cations, which left at least one face grooved or stepped, with its outer plane only partly filled. Its layers here are equal groups of cations in order of their heights as cut, and one may span two planes. At this strain one or both faces take another form than the unstrained film's, with nearly the same energy. That, and not the strain itself, is the main cause of the change in its levels.", "r²SCAN+rVV10": 3.98, "one-shot HSE06": 5.17}, {"member": "at +3% biaxial strain", "note": "A film that we count as having left this phase is 0.19 J/m² lower in r²SCAN+rVV10. Any faces with which it leaves its phase are passed over, so its faces needn't be those that it has at other thicknesses. It was cut through a plane of cations, which left at least one face grooved or stepped, with its outer plane only partly filled. Its layers here are equal groups of cations in order of their heights as cut, and one may span two planes. At this strain one or both faces take another form than the unstrained film's, with nearly the same energy. That, and not the strain itself, is the main cause of the change in its levels.", "r²SCAN+rVV10": 4.52, "one-shot HSE06": 5.7}, {"member": "with its lattice free", "note": "It was cut through a plane of cations, which left at least one face grooved or stepped, with its outer plane only partly filled. Its layers here are equal groups of cations in order of their heights as cut, and one may span two planes. It isn't the lowest form, as even at the crystal's own lattice a film that we count as having left this phase lies 0.15 J/m² lower in r²SCAN+rVV10.", "r²SCAN+rVV10": 4.03, "one-shot HSE06": 5.22}], "agreement": {"margin": 0.05, "one-shot HSE06 against r²SCAN+rVV10": {"on_each_member's_sign": {"agree": 6, "disagree": 0}, "on_each_pair's_order": {"agree": 12, "disagree": 0, "too_close_to_tell": 3}, "mean_difference": 1.17, "mean_absolute_difference_as_percent_of_the_mean_size": 28.8, "mean_absolute_difference_in_changes_between_members_as_percent_of_their_mean_size": 12.4}}}, {"quantity": "the crystal's ionisation energy through the film's faces, as their mean, in eV", "methods_and_checks": ["Single points, in VASP unless another code is named, on r²SCAN+rVV10 structures that the learned potential PET-MAD searched, at 0 K with static nuclei. One-shot HSE06 is HSE06's energy and levels on r²SCAN+rVV10's orbitals, without self-consistency. The crystals' ionisation energies in HSE06, one-shot or self-consistent, against 9 from photoemission on oxides and GaN: 7% off on average (our mark is 10%), and 3 are too large in size; the changes between them are 71% off (mark 50%), and 24 of 27 go the right way. This missed our marks. A search with twice the effort, from another seed, found a lower form, by over 0.02 J/m², in 0 of 40 bare films that keep their phase. The largest gain was 0.00 J/m², or 0% of their mean surface energy. The records give the forms so found, but a film with no such start may have missed as much. One-shot gaps are wider than self-consistent ones by 10% in TiO2, 32% in CeO2, and within 5% of them in our other compounds that had both."], "members": [{"member": "at -3% biaxial strain", "note": "A film that we count as having left this phase is 0.12 J/m² lower in r²SCAN+rVV10. Any faces with which it leaves its phase are passed over, so its faces needn't be those that it has at other thicknesses.", "r²SCAN+rVV10": 7.34, "one-shot HSE06": 8.11}, {"member": "at -1.5% biaxial strain", "note": "A film that we count as having left this phase is 0.16 J/m² lower in r²SCAN+rVV10. Any faces with which it leaves its phase are passed over, so its faces needn't be those that it has at other thicknesses. It was cut through a plane of cations, which left at least one face grooved or stepped, with its outer plane only partly filled. Its layers here are equal groups of cations in order of their heights as cut, and one may span two planes.", "r²SCAN+rVV10": 7.79, "one-shot HSE06": 8.55}, {"member": "at its crystal's own lattice", "note": "A film that we count as having left this phase is 0.16 J/m² lower in r²SCAN+rVV10. Any faces with which it leaves its phase are passed over, so its faces needn't be those that it has at other thicknesses. It was cut through a plane of cations, which left at least one face grooved or stepped, with its outer plane only partly filled. Its layers here are equal groups of cations in order of their heights as cut, and one may span two planes.", "r²SCAN+rVV10": 7.88, "one-shot HSE06": 8.64}, {"member": "at +1.5% biaxial strain", "note": "A film that we count as having left this phase is 0.17 J/m² lower in r²SCAN+rVV10. Any faces with which it leaves its phase are passed over, so its faces needn't be those that it has at other thicknesses. It was cut through a plane of cations, which left at least one face grooved or stepped, with its outer plane only partly filled. Its layers here are equal groups of cations in order of their heights as cut, and one may span two planes. At this strain one or both faces take another form than the unstrained film's, with nearly the same energy. That, and not the strain itself, is the main cause of the change in its levels.", "r²SCAN+rVV10": 7.28, "one-shot HSE06": 8.03}, {"member": "at +3% biaxial strain", "note": "A film that we count as having left this phase is 0.19 J/m² lower in r²SCAN+rVV10. Any faces with which it leaves its phase are passed over, so its faces needn't be those that it has at other thicknesses. It was cut through a plane of cations, which left at least one face grooved or stepped, with its outer plane only partly filled. Its layers here are equal groups of cations in order of their heights as cut, and one may span two planes. At this strain one or both faces take another form than the unstrained film's, with nearly the same energy. That, and not the strain itself, is the main cause of the change in its levels.", "r²SCAN+rVV10": 6.6, "one-shot HSE06": 7.34}, {"member": "with its lattice free", "note": "It was cut through a plane of cations, which left at least one face grooved or stepped, with its outer plane only partly filled. Its layers here are equal groups of cations in order of their heights as cut, and one may span two planes. It isn't the lowest form, as even at the crystal's own lattice a film that we count as having left this phase lies 0.15 J/m² lower in r²SCAN+rVV10.", "r²SCAN+rVV10": 7.87, "one-shot HSE06": 8.62}], "agreement": {"margin": 0.05, "one-shot HSE06 against r²SCAN+rVV10": {"on_each_member's_sign": {"agree": 6, "disagree": 0}, "on_each_pair's_order": {"agree": 14, "disagree": 0, "too_close_to_tell": 1}, "mean_difference": 0.755, "mean_absolute_difference_as_percent_of_the_mean_size": 10.1, "mean_absolute_difference_in_changes_between_members_as_percent_of_their_mean_size": 2.2}}}, {"quantity": "the mean surface stress, in N/m", "methods_and_checks": ["Single points, in VASP unless another code is named, on r²SCAN+rVV10 structures that the learned potential PET-MAD searched, at 0 K with static nuclei. One-shot HSE06 is HSE06's energy and levels on r²SCAN+rVV10's orbitals, without self-consistency. It hasn't been checked against measurements. A search with twice the effort, from another seed, found a lower form, by over 0.02 J/m², in 0 of 40 bare films that keep their phase. The largest gain was 0.00 J/m², or 0% of their mean surface energy. The records give the forms so found, but a film with no such start may have missed as much."], "members": [{"member": "at -3% biaxial strain", "note": "A film that we count as having left this phase is 0.12 J/m² lower in r²SCAN+rVV10. Any faces with which it leaves its phase are passed over, so its faces needn't be those that it has at other thicknesses.", "r²SCAN+rVV10": 3.81}, {"member": "at -1.5% biaxial strain", "note": "A film that we count as having left this phase is 0.16 J/m² lower in r²SCAN+rVV10. Any faces with which it leaves its phase are passed over, so its faces needn't be those that it has at other thicknesses. It was cut through a plane of cations, which left at least one face grooved or stepped, with its outer plane only partly filled. Its layers here are equal groups of cations in order of their heights as cut, and one may span two planes.", "r²SCAN+rVV10": 0.85}, {"member": "at its crystal's own lattice", "note": "A film that we count as having left this phase is 0.16 J/m² lower in r²SCAN+rVV10. Any faces with which it leaves its phase are passed over, so its faces needn't be those that it has at other thicknesses. It was cut through a plane of cations, which left at least one face grooved or stepped, with its outer plane only partly filled. Its layers here are equal groups of cations in order of their heights as cut, and one may span two planes.", "r²SCAN+rVV10": 0.08}, {"member": "at +1.5% biaxial strain", "note": "A film that we count as having left this phase is 0.17 J/m² lower in r²SCAN+rVV10. Any faces with which it leaves its phase are passed over, so its faces needn't be those that it has at other thicknesses. It was cut through a plane of cations, which left at least one face grooved or stepped, with its outer plane only partly filled. Its layers here are equal groups of cations in order of their heights as cut, and one may span two planes. At this strain one or both faces take another form than the unstrained film's, with nearly the same energy. That, and not the strain itself, is the main cause of the change in its levels.", "r²SCAN+rVV10": -0.79}, {"member": "at +3% biaxial strain", "note": "A film that we count as having left this phase is 0.19 J/m² lower in r²SCAN+rVV10. Any faces with which it leaves its phase are passed over, so its faces needn't be those that it has at other thicknesses. It was cut through a plane of cations, which left at least one face grooved or stepped, with its outer plane only partly filled. Its layers here are equal groups of cations in order of their heights as cut, and one may span two planes. At this strain one or both faces take another form than the unstrained film's, with nearly the same energy. That, and not the strain itself, is the main cause of the change in its levels.", "r²SCAN+rVV10": -1.82}]}]}